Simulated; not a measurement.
{"formula": "NiSiTe", "space_group": "Pca2_1", "property": "lattice thermal conductivity", "of": {"temperature_K": 300}, "method": {"name": "the phonons' Boltzmann equation with three-phonon, four-phonon and isotope scattering but none by electrons, and wave-like tunnelling between branches, on forces from r²SCAN", "program": "The DFT code, phono3py 4.13 and FourPhonon 1.3, with our own scripts for the force constants", "known_error": "In our test on six metals, against the lattice's part in published calculations that have the electrons' scattering, three came within 15% and three were about 2 to 4 times too high, and four carbides and nitrides that we checked for their high values were 4 to 9 times too high."}, "notes": ["The crystal is taken as perfectly ordered, and any mixing of its elements on one kind of site, as in a solid solution, would usually lower the conductivity, and greatly if their masses differ widely.", "The conductivity is a mean over directions, for the perfect lattice as it is at 0 K, whether or not that survives to this temperature.", "The force constants were fitted to the forces in 118 randomly displaced supercells, without the long-range forces of Born charges, which need a gap.", "In r²SCAN the crystal has no gap, or one of under 0.1 eV. Heat that electrons carry, which is most of a good metal's, is left out, and so is their scattering of phonons. In our test, InAs, InSb and black phosphorus, whose calculated gaps are under 0.1 eV, came within 13% of their measured conductivities. Cu, TiC and θ-TaN came within 15% of the lattice's part in published calculations that have that scattering, but W was 4 times as high. Al was about 2 to 3.5 times as high as published even without it. TiN, HfN, TaC and NbC, which were checked for their high values, were 4 to 9 times as high as published lattice parts.", "The strongest bonds set the cubic forces' share, which says little of a loosely held atom.", "The carriers' medians are weighted by the heat that each mode carries, and that of the free path needn't be the product of the other two. These medians follow whichever modes still carry the heat, so more scattering can raise them.", "Branches are counted from the lowest at each wavevector.", "The phonons' mesh has 729 wavevectors, and a listed mode's share of the heat is that of all its equivalent wavevectors together. The modes nearest Γ also stand for the longer waves that the mesh misses, so their shares, and those of the lowest frequencies, depend on the mesh.", "Tunnelling between branches is in the conductivity, and is left out of the shares of the heat and of the medians.", "The grains' walls are taken to scatter every phonon. The values by axis within one grain include tunnelling.", "The heat capacity and the diffusivity too are the vibrations' alone.", "The supercells' electrons are smeared by 0.2 eV, which weakens any anomaly that comes from the Fermi surface.", "Wavevectors q are in the reciprocal axes of the conventional cell.", "The values leave out spin–orbit coupling."], "caution": "The crystal's structure or ground state is in some doubt; see the notes after the results.", "structure": {"cell": {"a": 5.945, "b": 6, "c": 5.943}, "sites": [["Ni", "4a", 0.018, 0.2263, 0], ["Si", "4a", 0.1302, 0.1108, 0.364], ["Te", "4a", 0.1222, 0.6376, 0.1175]], "relaxed_in": "r²SCAN", "starting_structure": "a guess, made by putting other elements into a known structure and scaling its cell"}, "values": {"conductivity_W_per_m_K": 8.8, "conductivity_by_axis_W_per_m_K": {"a": 9.1, "b": 6.6, "c": 11}, "isotopically_pure_conductivity_W_per_m_K": 9.1, "conductivity_in_100_nm_grains_W_per_m_K": 5.0, "conductivity_by_axis_within_one_100_nm_grain_W_per_m_K": {"a": 5.1, "b": 3.7, "c": 6.2}, "frequency_below_which_heat_is_carried_in_100_nm_grains_cm-1": {"50%": 74, "90%": 150}, "percent_of_heat_by_the_lowest_three_branches_in_100_nm_grains": 70, "lattice_thermal_diffusivity_mm2_per_s": 4.1, "isochoric_heat_capacity_MJ_per_m3_K": 2.15, "heat_carriers": {"median_free_path_nm": 70, "median_speed_km_per_s": 2.8, "median_lifetime_ps": 21, "percent_of_heat_capacity_that_carries_half_the_heat": 0.98}, "frequency_below_which_heat_is_carried_cm-1": {"50%": 61, "90%": 130}, "percent_of_heat_by_frequency_cm-1": {"0 to 40": 28, "40 to 60": 22, "60 to 80": 22, "80 to 100": 12, "100 to 120": 5, "120 to 140": 4, "140 to 160": 3, "over 160": 5}, "percent_of_heat_by_branch": {"1": 25, "2": 30, "3": 26, "4": 2, "5": 3, "6": 1, "7 to 36": 13}, "modes_that_carry_the_most_heat": [{"branch": 3, "at": "q = (0, 0, 1/9)", "equivalent_wavevectors": 2, "frequency_cm-1": 37, "speed_km_per_s": 5.8, "lifetime_ps": 72, "percent_of_heat": 2.7}, {"branch": 3, "at": "q = (1/9, 0, 0)", "equivalent_wavevectors": 2, "frequency_cm-1": 36, "speed_km_per_s": 5.6, "lifetime_ps": 68, "percent_of_heat": 2.5}, {"branch": 3, "at": "q = (1/9, 0, 1/9)", "equivalent_wavevectors": 4, "frequency_cm-1": 48, "speed_km_per_s": 5.2, "lifetime_ps": 43, "percent_of_heat": 2.3}, {"branch": 3, "at": "q = (1/9, 1/9, 1/9)", "equivalent_wavevectors": 8, "frequency_cm-1": 54, "speed_km_per_s": 4.8, "lifetime_ps": 23, "percent_of_heat": 1.9}, {"branch": 2, "at": "q = (1/9, 1/9, 1/9)", "equivalent_wavevectors": 8, "frequency_cm-1": 36, "speed_km_per_s": 3.2, "lifetime_ps": 51, "percent_of_heat": 1.9}, {"branch": 3, "at": "q = (0, 1/9, 0)", "equivalent_wavevectors": 2, "frequency_cm-1": 34, "speed_km_per_s": 5.3, "lifetime_ps": 57, "percent_of_heat": 1.9}, {"branch": 2, "at": "q = (1/9, 0, 1/9)", "equivalent_wavevectors": 4, "frequency_cm-1": 32, "speed_km_per_s": 3.5, "lifetime_ps": 73, "percent_of_heat": 1.8}, {"branch": 3, "at": "q = (0, 1/9, 1/9)", "equivalent_wavevectors": 4, "frequency_cm-1": 45, "speed_km_per_s": 5.0, "lifetime_ps": 35, "percent_of_heat": 1.7}], "heat_capacity_weighted_anharmonic_linewidth_percent_of_frequency": 0.58, "cubic_forces_at_classical_thermal_displacements_percent_of_harmonic": 16, "four_phonon_percent_of_heat_carrying_phonons_scattering": 3, "tunnelling_percent_of_conductivity": 1}, "ground_state": {"method": "r²SCAN", "program": "dft", "energy_above_hull_meV_per_atom": 220, "magnetic_order": "none"}, "notes_on_the_results": {"notes": ["The conductivity would be 3% higher without four-phonon scattering, and 1% lower in the relaxation-time approximation.", "Our own correction for the longest sound waves, which phono3py's mesh samples poorly, gives 12% of the conductivity.", "By the fitted force constants, the lowest optical mode at Γ is 99 cm⁻¹, moving the atoms mostly along b, with 83% of its kinetic energy on Te and 10% on Ni; and the lowest mode of the waves that double the cell, at q = (0, 1/2, 0), is 60 cm⁻¹, moving the atoms mostly along a, with 76% of its kinetic energy on Te and 15% on Ni. A mode can be low because its atoms are heavy, so these shares needn't show which atom is held most loosely.", "A separate calculation of its harmonic spectrum, by frozen waves, found no imaginary mode at its own wavevectors.", "The remaining notes are on the crystal's structure and ground state.", "Another structure of this formula, one built by analogy with a form of PtSiTe, in space group Pbca, lies 84 meV per atom below the crystal."]}, "run_times": {"this_property": ["Drawing of randomly displaced supercells: 3 s on 4 vCPUs (AMD EPYC).", "r²SCAN single point, 122 runs: from 9 s (36 atoms, 3×3×3 k-mesh) to 2.0 min (60 atoms, 20 k-points) on 16 vCPUs, summing to 56 min.", "phono3py and FourPhonon, phonon Boltzmann transport with three-phonon scattering and randomly sampled four-phonon processes, after a fit of force constants to given forces (12 atoms, 729 three-phonon q-points): 4.8 min on 16 vCPUs (AMD EPYC).", "Together these used 16 vCPU-hours."]}}